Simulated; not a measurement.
{"formula": "Ba3TiSn2O9", "space_group": "P-3m1", "property": "quasiparticle band gap", "method": {"name": "G₀W₀ from r²SCAN with the DFT code's correction for the incomplete basis, without phonons or spin–orbit coupling, but for the values that name the coupling", "program": "The DFT code, with the basis correction from", "known_error": "In our tests on 28 compounds of Ti, V or Cr, G₀W₀ from r²SCAN with the basis correction and the self-energy's diagonal alone missed 9 measured band gaps by 0.3 eV on average (by 6% in the median) and by 0.9 at worst, and was too wide in 7 and too narrow in 2. It lay from 0.27 eV below to 2.61 eV above the 19 measured optical gaps, which excitons can lower, and differed from them by 32% in the median. Spin–orbit coupling was included in 24 of those tests."}, "notes": ["For the gap with spin–orbit coupling, each band edge is moved as the coupling moves it in r²SCAN.", "Excitons absorb light below this gap: by some tens of meV in a covalent semiconductor, by up to several tenths of an eV in an oxide, and by 1 to 4 eV where molecular ions or separate groups, such as NO₂⁻ or VO₄³⁻, hold them."], "structure": {"cell": {"a": 5.777, "c": 7.077}, "sites": [["Ba", "1a", 0, 0, 0], ["Ba", "2d", "1/3", "2/3", 0.3347], ["Ti", "1b", 0, 0, 0.5], ["Sn", "2d", "1/3", "2/3", 0.829], ["O", "3e", 0.5, 0, 0], ["O", "6i", 0.1626, 0.8374, 0.6613]], "relaxed_in": "r²SCAN", "starting_structure": "a calculated one from the Alexandria database"}, "values": {"band_gap_eV": 4.6, "gap_type": "indirect", "valence_top_at": "A", "conduction_bottom_at": "Γ", "least_direct_gap_eV": 4.79, "least_direct_gap_at": "Γ", "numerical_error_eV": 0.25, "quasiparticle_weight_at_valence_top": 0.75, "quasiparticle_weight_at_conduction_bottom": 0.79, "gap_between_the_same_states_in_r²SCAN_eV": 3.3, "gap_between_the_same_states_with_bare_exchange_eV": null, "band_gap_with_spin_orbit_eV": 4.59, "least_direct_gap_with_spin_orbit_eV": 4.79}, "ground_state": {"method": "r²SCAN", "program": "dft", "energy_above_hull_meV_per_atom": 0, "band_gap_eV": 3.3, "band_gap_with_spin_orbit_eV": 3.3, "magnetic_order": "none"}, "notes_on_the_results": {"notes": ["On 36 k-points, with the screening and the empty bands cut off at 100 eV, G₀W₀'s gap is an unconverged 4.50 eV between the final edge states. Extrapolating the mesh, from 18 and 36 points, changes that by −0.01 eV. The DFT code's own correction for the incomplete basis, taken from two further runs on that finer mesh, one without it and one with it and with the program's own choice of bands and screening cutoff, changes it by +0.10 eV. An edge lies between the mesh's points, where the correction is interpolated. The numerical error is about ±0.25 eV, mostly from the basis. The basis's share of that error isn't measured for this crystal, but is taken as 40% of the correction, and at least 0.25 eV.", "An edge lies at a k-point that only the coarser mesh has, so the gap with bare exchange isn't given.", "The compact d levels of Ti converge very slowly with the basis in GW, so where they form a band edge, the gap rests on the DFT code's correction for that basis, and may be off by a few tenths of an eV. Its accuracy isn't established for Ti, where the error may be larger.", "Spin–orbit coupling changes r²SCAN's gap by under 0.02 eV.", "As is usual, this G₀W₀ takes only the self-energy's diagonal, and linearises the quasiparticle equation. The weights Z are from the runs without the basis correction.", "The DFT code gives the quasiparticle levels and their correction for the basis, and our own scripts extrapolate them in k-points and interpolate them onto a denser mesh of k-points."]}, "run_times": {"this_property": ["G₀W₀@r²SCAN quasiparticle energies with their ground state (15 atoms, 18 k-points, 526 bands, 100 eV screening cutoff): 55 s on 4 vCPUs (Intel Xeon).", "G₀W₀@r²SCAN quasiparticle energies with their ground state (15 atoms, 36 k-points, 526 bands, 100 eV screening cutoff): 17 s on 16 vCPUs (Intel Xeon).", "r²SCAN single point with band energies (15 atoms, 4×4×4 k-mesh, bands at 8 k-points): 9 s on 4 vCPUs (Intel Xeon).", "G₀W₀@r²SCAN quasiparticle energies without the basis correction, with their ground state (15 atoms, 36 k-points, 526 bands, 100 eV screening cutoff): 28 s on 4 vCPUs (Intel Xeon).", "G₀W₀@r²SCAN quasiparticle energies with the basis correction, with their ground state (15 atoms, 36 k-points, 347 bands, 101 eV screening cutoff): 30 s on 4 vCPUs (Intel Xeon).", "r²SCAN+SOC single point with band energies (15 atoms, 4×4×4 k-mesh, with a search for the band edges over many further k-points): 17 s on 16 vCPUs (Intel Xeon).", "Together these used 17 vCPU-minutes."]}}